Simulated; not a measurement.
{"material": "amorphous SiO₂/largely crystalline HfO₂ with an oxide layer of 75% Yb and 25% Ba", "family": "dipole layers between amorphous silica and largely crystalline hafnia", "design": {"dopant": "Ba", "codopant": "Yb", "share": 75}, "added_cations_1e14_per_cm2": {"Ba": 1.81, "Yb": 5.44}, "method": "Learned potentials made this structure. NEP89 quenched the two films, and PET-MAD relaxed them, and then, with every mass set to 25 u, melted the middle of the stack at 5000 K, held it at 3200 K for 4.5 ps, cooled it to 1400 K in 9 ps and then to 100 K, and relaxed it. r²SCAN in VASP at 420 eV (PAW, Γ point, dipole correction) then relaxed it for up to 12 steps, towards 0.12 eV/Å. Atoms tagged 0 stayed where the potentials put them, and those tagged 2 moved as one body. A threshold shift is the vacuum step of a blank, which is the same stack with a layer of HfO₂, less this stack's. The learned potential is poor for open 4f shells, so it melted Lu in place of Yb, and only the DFT relaxation tells the two apart. There Yb is trivalent, with its 4f electrons held in the core, so their levels are left out of the gap. Our DFT code has no PAW file of Eu, Gd or Yb with 4f in the core, so VASP calculated these cells. The undoped ones are our DFT code's.", "check_against_measurements": "This method missed its check: for six elements, differences between mean shifts were 0.32 V off, where 0.25 was allowed and predicting no change gives 0.44. That supports a large change's direction, and not its size. The other quantities are unchecked. No measured shift was compared for Ba. No measured shift was compared for Yb.", "limits": "There is no silicon channel, gate metal or fixed charge, and the layer was put at the interface by hand. The potentials have no explicit long-range electrostatics. PET-MAD's energies favour large dipoles more than r²SCAN's do, so it probably exaggerates differences between layers. The slab's free faces can set its gap. The melt's height is fixed by an assumed volume for each oxide, which the added thickness mostly repeats.", "note": "This is one small glass. Its step scatters from glass to glass by 0.6 to 1.2 V, depending on the layer, so only the mean of many is a prediction. A state's shares are of its weight inside VASP's PAW spheres, and another division would give other shares.", "zero_of_the_shifts": "The blank only adds HfO₂ to HfO₂, which should shift nothing, yet its vacuum step lies 0.26 ± 0.05 V from that of the stack with no layer, for an unknown cause. So the zero of these shifts is unsure by about that much, and those from the blank were mostly more negative than the measured ones.", "threshold_shift_of_all_cells_V": {"mean": -0.688, "standard_error": 0.084, "cells": 128, "mean_from_the_stack_with_no_layer": -0.423}, "r2SCAN": {"vacuum_step_hafnia_less_silica_eV": -0.939, "slab_gap_eV": 4.341, "highest_filled_state_shares": {"O": 0.87, "Si": 0.0, "Hf": 0.03, "Yb": 0.09, "Ba": 0.01}, "lowest_empty_state_shares": {"O": 0.24, "Si": 0.05, "Hf": 0.06, "Yb": 0.63, "Ba": 0.03}, "threshold_shift_V": -0.456, "largest_force_left_eV_per_angstrom": 0.35, "dopants": {"Ba": {"effective_coordination_number": 5.01, "oxygen_bond_angstrom": 2.716, "share_of_its_oxygens_on_Si": 0.75, "share_of_its_oxygens_on_Hf": 0.25}, "Yb": {"effective_coordination_number": 4.59, "oxygen_bond_angstrom": 2.151, "share_of_its_oxygens_on_Si": 0.44, "share_of_its_oxygens_on_Hf": 0.52}}, "Si_O_Si_bridges": 40, "oxygens_on_one_Si": 16, "O_O_bonds": 0}, "structure_from_the_learned_potentials": {"cell_angstrom": [10.5, 10.5, 29.0], "elements": "O O Si O Si O O O O O Si Si O O O O O O O Si O O Si O O O O O Si O O O O Si O Si O Si O O Si O O O Si O O O Si O Si Si Si Si Si O O O O O O O O O Si Si Si Si O Si O Si O O O Hf O O O O O O O Hf Hf O O O O O Hf Hf O O O O O O Hf Hf O O Hf O Hf O O Hf Hf O Hf Hf O O Hf O Hf O O Hf O O O O O O Hf O Hf O O Hf O O O Hf O Hf Hf O O Hf Hf O Yb O O Ba O Yb O Yb Ba O O Yb O O O Yb O O Yb", "tags": "1110110010000111110001001100101010111010100110110100000000110000011111112122121211122221112122111121111112211221122212222121222211221112112221121111111111111111111", "positions_angstrom": [[4.498, 3.604, 10.274], [10.315, 4.019, 9.294], [1.949, 0.639, 9.358], [2.556, 7.418, 8.577], [7.755, 9.584, 15.6], [7.564, 0.195, 12.614], [2.048, 0.667, 7.75], [3.734, 3.728, 5.817], [1.602, 9.589, 9.716], [0.396, 8.59, 7.533], [4.088, 7.032, 8.227], [5.14, 9.681, 6.698], [4.251, 5.845, 7.14], [7.456, 5.246, 20.28], [8.804, 9.285, 14.352], [7.607, 4.363, 12.524], [0.114, 7.451, 9.767], [2.676, 3.054, 11.583], [7.866, 5.01, 7.428], [4.957, 4.532, 6.501], [5.914, 10.472, 7.9], [8.226, 10.476, 9.188], [1.022, 4.642, 8.391], [4.654, 8.32, 7.437], [6.31, 1.343, 10.258], [6.326, 8.831, 10.038], [7.579, 8.41, 7.728], [7.849, 2.363, 8.167], [10.282, 2.865, 10.453], [9.134, 9.117, 5.656], [0.088, 3.364, 11.942], [1.551, 3.405, 7.479], [7.3, 4.441, 9.799], [1.189, 8.236, 8.881], [10.284, 0.386, 12.827], [9.966, 7.461, 11.252], [9.027, 8.724, 11.713], [7.139, 3.821, 8.247], [3.394, 5.714, 11.68], [9.204, 5.132, 5.285], [3.152, 4.476, 10.752], [6.347, 9.361, 5.623], [3.873, 10.435, 6.025], [2.212, 4.905, 9.479], [8.995, 9.939, 12.844], [7.524, 7.031, 5.542], [6.576, 6.5, 11.42], [0.87, 1.646, 10.044], [2.306, 0.413, 6.167], [3.397, 1.008, 10.05], [7.704, 5.474, 5.879], [7.001, 9.549, 8.723], [0.225, 5.644, 5.672], [2.143, 3.384, 5.937], [7.676, 8.526, 6.103], [5.615, 3.677, 7.718], [6.231, 4.824, 5.473], [2.024, 1.841, 5.433], [4.881, 6.695, 9.552], [8.854, 2.128, 10.546], [0.423, 7.21, 5.216], [0.58, 5.734, 7.266], [1.295, 9.807, 5.501], [1.266, 4.502, 5.108], [0.193, 8.676, 5.941], [5.539, 7.508, 10.776], [7.628, 5.248, 11.209], [7.754, 1.497, 9.569], [9.063, 6.101, 11.266], [3.262, 2.172, 15.728], [4.661, 1.498, 12.3], [4.032, 2.205, 10.996], [9.199, 6.781, 22.058], [5.692, 0.13, 18.157], [7.449, 9.534, 23.831], [5.702, 8.245, 23.451], [4.058, 5.907, 16.582], [2.204, 4.262, 21.868], [3.93, 5.403, 20.26], [3.953, 1.851, 23.89], [5.69, 5.415, 18.399], [0.458, 5.38, 20.246], [2.174, 5.367, 18.297], [9.206, 3.003, 23.456], [0.451, 0.418, 22.357], [5.707, 4.253, 21.871], [0.455, 1.852, 23.884], [2.804, 2.648, 17.252], [3.995, 0.169, 20.175], [6.198, 9.394, 15.005], [9.2, 8.246, 23.45], [7.587, 1.346, 18.211], [3.946, 9.536, 23.825], [7.45, 7.094, 23.878], [7.439, 2.762, 19.836], [3.353, 8.383, 14.968], [3.915, 2.878, 19.77], [7.467, 8.138, 19.479], [7.451, 5.662, 22.351], [4.643, 9.302, 16.133], [4.636, 8.349, 11.814], [2.333, 7.884, 18.091], [5.722, 9.265, 19.688], [0.483, 0.126, 20.228], [3.935, 6.64, 18.611], [3.948, 7.096, 23.877], [3.951, 4.291, 23.823], [2.219, 4.061, 19.828], [2.2, 9.304, 19.703], [0.447, 9.537, 23.822], [3.95, 5.665, 22.351], [5.353, 4.415, 16.557], [9.136, 2.662, 18.036], [7.455, 1.849, 23.892], [3.952, 0.418, 22.363], [0.453, 4.292, 23.819], [9.093, 9.333, 19.816], [5.705, 9.504, 21.873], [2.202, 6.784, 22.053], [5.706, 3.0, 23.458], [2.204, 1.532, 22.069], [7.4, 0.148, 20.163], [5.701, 6.778, 22.061], [5.238, 8.11, 17.747], [2.199, 9.508, 21.867], [9.203, 4.257, 21.868], [2.204, 3.003, 23.454], [5.704, 1.528, 22.076], [4.037, 1.364, 18.411], [6.998, 5.209, 16.005], [9.202, 1.532, 22.072], [7.453, 0.415, 22.364], [5.755, 2.78, 17.867], [0.261, 8.183, 19.583], [4.504, 3.13, 15.218], [2.2, 8.248, 23.447], [2.294, 0.201, 18.269], [5.842, 3.976, 19.822], [0.45, 5.667, 22.346], [7.456, 4.29, 23.826], [9.195, 9.507, 21.871], [9.141, 4.045, 19.674], [0.48, 6.547, 18.448], [0.452, 7.096, 23.873], [2.677, 7.244, 12.839], [9.204, 0.045, 18.272], [1.813, 5.957, 14.185], [6.849, 2.466, 13.795], [0.258, 6.772, 16.511], [0.41, 1.338, 18.38], [0.599, 2.92, 19.704], [1.214, 1.892, 12.839], [9.671, 6.097, 14.249], [0.657, 7.45, 12.321], [4.004, 0.728, 16.172], [5.782, 10.322, 11.67], [7.722, 0.628, 16.178], [8.019, 8.371, 16.622], [4.0, 8.145, 20.018], [2.279, 6.792, 15.936], [2.049, 2.024, 14.715], [9.178, 5.576, 18.33], [7.416, 6.707, 17.708]]}, "structure_after_r2SCAN": {"cell_angstrom": [10.5, 10.5, 29.0], "elements": "O O Si O Si O O O O O Si Si O O O O O O O Si O O Si O O O O O Si O O O O Si O Si O Si O O Si O O O Si O O O Si O Si Si Si Si Si O O O O O O O O O Si Si Si Si O Si O Si O O O Hf O O O O O O O Hf Hf O O O O O Hf Hf O O O O O O Hf Hf O O Hf O Hf O O Hf Hf O Hf Hf O O Hf O Hf O O Hf O O O O O O Hf O Hf O O Hf O O O Hf O Hf Hf O O Hf Hf O Yb O O Ba O Yb O Yb Ba O O Yb O O O Yb O O Yb", "tags": "1110110010000111110001001100101010111010100110110100000000110000011111112122121211122221112122111121111112211221122212222121222211221112112221121111111111111111111", "positions_angstrom": [[4.519, 3.498, 10.195], [10.348, 4.0, 9.339], [1.938, 0.616, 9.351], [2.556, 7.418, 8.577], [7.839, 8.766, 15.421], [7.56, -0.062, 12.684], [2.048, 0.667, 7.75], [3.734, 3.728, 5.817], [1.558, 9.583, 9.725], [0.396, 8.59, 7.533], [4.088, 7.032, 8.227], [5.14, 9.681, 6.698], [4.251, 5.845, 7.14], [7.558, 4.241, 20.147], [8.91, 8.761, 14.16], [7.666, 4.356, 12.472], [0.194, 7.335, 9.731], [2.698, 3.018, 11.553], [7.866, 5.01, 7.428], [4.957, 4.532, 6.501], [5.914, 10.472, 7.9], [8.255, 10.47, 9.137], [1.022, 4.642, 8.391], [4.654, 8.32, 7.437], [6.361, 1.26, 10.297], [6.326, 8.82, 10.034], [7.579, 8.41, 7.728], [7.849, 2.363, 8.167], [10.288, 2.842, 10.493], [9.134, 9.117, 5.656], [0.094, 3.241, 12.018], [1.551, 3.405, 7.479], [7.292, 4.435, 9.787], [1.189, 8.236, 8.881], [10.23, 0.262, 12.885], [10.043, 7.373, 11.207], [9.143, 8.69, 11.518], [7.139, 3.821, 8.247], [3.582, 5.641, 11.592], [9.204, 5.132, 5.285], [3.21, 4.413, 10.695], [6.347, 9.361, 5.623], [3.873, 10.435, 6.025], [2.243, 4.882, 9.46], [9.017, 9.708, 12.804], [7.524, 7.031, 5.542], [6.633, 6.51, 11.4], [0.872, 1.612, 10.083], [2.306, 0.413, 6.167], [3.383, 0.942, 10.049], [7.704, 5.474, 5.879], [7.001, 9.549, 8.723], [0.225, 5.644, 5.672], [2.143, 3.384, 5.937], [7.676, 8.526, 6.103], [5.615, 3.677, 7.718], [6.231, 4.824, 5.473], [2.024, 1.841, 5.433], [4.931, 6.672, 9.512], [8.851, 2.122, 10.549], [0.423, 7.21, 5.216], [0.58, 5.734, 7.266], [1.295, 9.807, 5.501], [1.266, 4.502, 5.108], [0.193, 8.676, 5.941], [5.554, 7.471, 10.756], [7.656, 5.251, 11.165], [7.77, 1.472, 9.556], [9.116, 6.035, 11.21], [3.364, 1.304, 15.625], [4.661, 1.422, 12.268], [4.043, 2.14, 10.975], [9.301, 5.72, 21.901], [5.727, -0.868, 17.98], [7.551, 8.473, 23.675], [5.804, 7.184, 23.295], [4.156, 4.948, 16.447], [2.306, 3.2, 21.711], [4.035, 4.401, 20.104], [4.055, 0.79, 23.734], [5.827, 4.48, 18.276], [0.555, 4.373, 20.097], [2.281, 4.411, 18.158], [9.308, 1.942, 23.299], [0.553, -0.644, 22.2], [5.809, 3.192, 21.714], [0.557, 0.79, 23.728], [2.87, 1.713, 17.163], [4.102, -0.83, 20.027], [6.283, 8.552, 14.865], [9.302, 7.185, 23.293], [7.69, 0.392, 18.111], [4.048, 8.474, 23.669], [7.552, 6.033, 23.722], [7.539, 1.783, 19.715], [3.458, 7.6, 14.987], [4.003, 1.895, 19.648], [7.6, 7.184, 19.239], [7.553, 4.601, 22.195], [4.823, 8.462, 16.097], [4.621, 8.288, 11.791], [2.443, 6.916, 17.984], [5.828, 8.271, 19.53], [0.585, -0.882, 20.08], [4.052, 5.667, 18.476], [4.05, 6.035, 23.721], [4.053, 3.23, 23.667], [2.32, 3.078, 19.664], [2.305, 8.314, 19.554], [0.549, 8.476, 23.666], [4.052, 4.603, 22.195], [5.456, 3.474, 16.493], [9.222, 1.693, 17.911], [7.557, 0.788, 23.736], [4.054, -0.644, 22.207], [0.555, 3.231, 23.662], [9.206, 8.359, 19.666], [5.807, 8.443, 21.716], [2.304, 5.723, 21.897], [5.808, 1.938, 23.302], [2.306, 0.47, 21.913], [7.48, -0.859, 20.013], [5.803, 5.717, 21.905], [5.388, 7.13, 17.607], [2.301, 8.446, 21.711], [9.305, 3.195, 21.712], [2.306, 1.942, 23.297], [5.806, 0.467, 21.92], [4.117, 0.409, 18.3], [7.066, 4.243, 15.822], [9.304, 0.471, 21.915], [7.555, -0.646, 22.208], [5.836, 1.82, 17.784], [0.347, 7.203, 19.411], [4.613, 2.252, 15.137], [2.302, 7.187, 23.29], [2.404, -0.771, 18.142], [5.95, 3.002, 19.681], [0.552, 4.605, 22.189], [7.558, 3.229, 23.67], [9.297, 8.446, 21.714], [9.236, 3.07, 19.526], [0.58, 5.55, 18.318], [0.554, 6.035, 23.717], [2.741, 7.018, 12.885], [9.298, -0.916, 18.145], [1.864, 5.507, 13.922], [7.093, 2.359, 13.611], [0.374, 5.83, 16.402], [0.513, 0.36, 18.236], [0.708, 1.943, 19.54], [1.259, 1.664, 12.741], [9.744, 5.68, 14.037], [0.706, 7.327, 12.308], [4.079, -0.143, 16.04], [5.772, 10.223, 11.702], [7.769, -0.266, 16.144], [8.168, 7.423, 16.271], [4.123, 7.158, 19.872], [2.388, 5.896, 15.823], [2.174, 1.287, 14.565], [9.259, 4.625, 18.203], [7.54, 5.803, 17.488]]}, "run_times": ["melt and quench of 2 cells with the learned potential PET-MAD, 64 runs (163 atoms): 3,443 to 9,035 s each on 4 vCPUs (AMD EPYC, Intel Xeon).", "r²SCAN relaxation in VASP, 128 runs (163 atoms): 1,469 to 5,126 s each on 16 vCPUs (AMD EPYC, Intel Xeon).", "HSE06 single point in VASP, 4 runs (163 atoms): 1,320 to 2,649 s each on 16 vCPUs (AMD EPYC, Intel Xeon)."]}